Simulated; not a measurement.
{"formula": "Tm2CdS4", "space_group": "Fd-3m", "property": "electric field gradients and quadrupole couplings", "method": {"name": "r²SCAN", "program": "our DFT code", "known_error": "In our tests on 74 crystals, 83 quadrupole couplings of various elements lay typically 10% from the measured ones, and within 25% four times in five, though small ones can be far off."}, "notes": ["The gradients are for atoms at rest. Vzz is the tensor's principal value of largest size. A coupling is the size of eQVzz/h, for the isotope's tabulated quadrupole moment Q (Stone, IAEA, INDC(NDS)-0833, 2021).", "Any hyperfine field from the 4f moments of Tm is left out.", "The remaining notes are on the crystal's structure and ground state.", "Tm is calculated as trivalent, with its 4f electrons held in the core, so their moment and levels are left out. Its PAW file is pslibrary's, regenerated with an added f projector that was set by agreement with VASP.", "Tm's empty 4f level may really lie below the conduction band, and narrow the gap.", "The gap in r²SCAN is typically 20 to 30% too narrow, by our tests."], "caution": "The crystal's structure or ground state is in some doubt; see the notes after the results.", "values": {"sites": {"Tm": {"Vzz_1e21_V_per_m2": null}, "Cd": {"Vzz_1e21_V_per_m2": 0.0}, "S": {"Vzz_1e21_V_per_m2": 5.6, "asymmetry": 0.0, "Vzz_axis": "along ⟨111⟩ (towards a neighbouring Cd)", "isotope": "33S", "quadrupole_coupling_size_MHz": 9.4, "highest_NQR_line_MHz": 4.7}}}, "structure": {"origin_choice": 2, "cell": {"a": 11.113}, "sites": [["Tm", "16c", 0, 0, 0], ["Cd", "8b", 0.375, 0.375, 0.375], ["S", "32e", 0.2422, 0.2422, 0.2422]], "relaxed_in": "r²SCAN", "starting_structure": "a calculated one from the Materials Project"}, "ground_state": {"method": "r²SCAN", "program": "our DFT code", "energy_above_hull_meV_per_atom": 0, "magnetic_order_without_4f_moments": "none"}, "notes_on_the_results": {"notes": ["In 10²¹ V/m², Vzz comes out as −1.15 (asymmetry 0.00) at Tm. That isn't given as a value, since the 4f electrons are frozen as a round shell, which leaves out their own gradient.", "Among the atoms of S, Vzz lies along 4 different directions.", "By Löwdin's projections, S's p orbital along the axis of Vzz holds 1.61 electrons, and the two across it 1.66 each on average. These counts move charge from anions to cations, so they compare only between sites with like neighbours, and to about 0.03 electron. In our tests an imbalance of under 0.2 electron followed the gradient poorly.", "The remaining notes are on the crystal's structure and ground state.", "Learned potentials relaxed some other structures of this formula and put them higher, and DFT didn't calculate them, so one may still be lower."]}, "run_times": {"this_property": ["Our DFT code, r²SCAN single point with electric field gradients (14 atoms, 5×5×5 k-mesh): 8 s on 4 vCPUs (AMD EPYC).", "Our DFT code, r²SCAN single point (14 atoms, 5×5×5 k-mesh): 9 s on 4 vCPUs (AMD EPYC).", "Together these used 68 vCPU-seconds."]}}